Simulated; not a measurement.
{"molecule": "BCl2(NEt2)", "what": "The cross section and rate for the ionisation of dichloro(diethylamino)borane by electrons, with its polarisability, in the gas", "formula": "C4H10BCl2N", "ligands": {"NEt2": "diethylamido"}, "about": "Each species is calculated as one molecule in vacuum, in its lowest form found. Molecules are chosen to fill series, and some have never been made.", "series": ["The ions of MCl2(NEt2), in the gas", "The ions of B(NEt2)X2, in the gas", "The ions of BCl2X, in the gas"], "method": {"structure": "The lowest form found of the neutral, a singlet, from starts that the learned potential OrbMol-v2 proposed. It was relaxed in ωB97X-D3(BJ), in PySCF.", "cross_section": "The binary-encounter-Bethe (BEB) model of Kim and Rudd (Phys. Rev. A 50, 3954), a formula with no fitted constant, on the binding and kinetic energies of Hartree–Fock orbitals from PySCF 2.15.1. Those are in def2-TZVP. The level with the largest share (98%) of the orbital that ωB97X-D3(BJ)'s ion lacks is moved to ωB97M-V's vertical ionisation energy, as is any that lies above that, and the others keep Hartree–Fock's energies, which are often too deep. The rates depend strongly on those levels, so they're rougher than the peak. It's the total over all the ions that a collision gives, but leaves out excitation followed by autoionisation. Orbitals of like energies are listed together. Atoms beyond Ne have that basis uncontracted, and SBKJC core potentials, after Huo and Kim (Chem. Phys. Lett. 319, 576). Ionisation from those cores is left out.", "on_G₀W₀'s_levels": "The same sum, on ωB97X-D3(BJ)'s orbitals in that basis, with their binding energies from PySCF's G₀W₀ (density-fitted, by analytic continuation), and with no level moved. Each estimates a band of the photoelectron spectrum, without spin–orbit coupling, though beyond about 20 eV a real band often breaks up into satellites. Levels that DFT puts deeper than 40 eV only keep DFT's energies, and are marked so. A level's make-up is Löwdin's, in the free atoms' orbitals.", "dipole_and_polarisability": "ωB97M-V without its VV10 term, in PySCF, with all electrons in x2c-TZVPPall and diffuse functions. The polarisability is the electronic part alone, from the dipole in small static fields."}, "checks_against_measurements": ["On 13 measured peak cross sections of main-group molecules (etchants, CO2 and halides of Si, Ga, Ge and Sn), BEB on Hartree–Fock's levels is off by a mean of 1.54 Å² (20.6%), and it misses the limits that were set beforehand (20% in values, 50% in their differences, and 85% of those with the right sign). Its mean signed error is -9.8%, and its largest is 3.71 Å². Its differences between related molecules are 38% off, and 10 of the 11 that are clearly not zero have the right sign. On those 13, BEB on G₀W₀'s levels is off by 22.7%, and misses the limits too. On 7 more (alcohols, oxides of nitrogen and C2H2), which are too few to judge, the two are off by 12.5% and 20.6%, or 16.1% and 19.5% with a rough value for SiMe4.", "The rates, and the cross sections away from the peak, aren't checked.", "On 240 measured photoelectron bands up to 20 eV, of 50 small closed-shell molecules with no metal (matched in order), G₀W₀ is off by a mean of 0.24 eV (1.6%) and at most 1.0 eV, which passes the limit of 3% that was set beforehand. On 58 measured first bands of closed shells, many with heavy atoms, G₀W₀ is off by a mean of 0.15 eV (1.3%) and at most 0.5 eV, which passes the limit of 3% that was set beforehand. Radicals' aren't checked.", "On 16 measured polarisabilities (of hydrides, halides, three metallocenes and OsO4), ωB97M-V is off by a mean of 0.31 Å³ (3.6%), which passes the limit of 6% that was set beforehand, as do its trends. It had no case like this one, so this counts as unchecked."], "vertical_ionisation_energy_eV": {"ωB97M-V": 9.31, "PBE0-D3(BJ)": 9.11, "r²SCAN-D4": 8.95, "B2GP-PLYP-D3(BJ)": 9.32, "CCSD(T)": 9.44}, "Hartree–Fock_orbitals_[binding_eV,kinetic_eV,electrons]": [[10.5, 41.2, 2, "moved to the ionisation energy"], [11.9, 26.2, 2], [12.4, 24.1, 2], [12.8, 26.4, 2], [13.5, 29.4, 4], [13.9, 28.3, 4], [14.5, 32.4, 2], [14.9, 28.3, 4], [16.0, 29.7, 4], [16.6, 28.6, 2], [17.4, 25.4, 2], [18.0, 29.2, 2], [19.3, 32.1, 2], [22.7, 37.2, 2], [23.7, 35.3, 2], [26.9, 38.8, 2], [28.2, 35.8, 2], [29.5, 16.2, 2], [30.5, 17.1, 2], [33.8, 46.0, 2], [209.3, 296.8, 2], [306.1, 435.9, 8], [423.8, 601.8, 2]], "BEB_cross_section_Å²": {"10 eV": 0.0914, "12 eV": 0.38, "15 eV": 1.85, "20 eV": 6.21, "30 eV": 12.8, "50 eV": 18.6, "70 eV": 19.8, "100 eV": 19.4, "200 eV": 15.4, "500 eV": 8.98, "1000 eV": 5.43}, "its_peak": {"eV": 76, "Å²": 19.9}, "BEB_rate_coefficient_for_Maxwellian_electrons_m³_per_s": {"kT = 2 eV": {"value": 3.2e-16, "with_the_methods'_highest_and_lowest_ionisation_energies": [3e-16, 3.6e-16]}, "kT = 3 eV": {"value": 2.9e-15, "with_the_methods'_highest_and_lowest_ionisation_energies": [2.9e-15, 3.1e-15]}, "kT = 5 eV": {"value": 2.2e-14, "with_the_methods'_highest_and_lowest_ionisation_energies": [2.2e-14, 2.2e-14]}, "kT = 10 eV": {"value": 1.3e-13, "with_the_methods'_highest_and_lowest_ionisation_energies": [1.3e-13, 1.3e-13]}}, "on_G₀W₀'s_levels": {"G₀W₀_levels_[binding_eV,kinetic_eV,electrons,make-up]": [[9.7, 42.0, 2, "54% N 2p"], [11.2, 26.5, 2, "94% Cl 3p"], [11.7, 24.5, 2, "96% Cl 3p"], [12.0, 26.8, 2, "87% Cl 3p"], [12.8, 30.3, 4, "43% C 2p, 38% H 1s"], [13.0, 29.9, 2, "42% Cl 3p, 25% C 2p"], [13.2, 26.8, 2, "32% Cl 3p, 32% C 2p"], [13.6, 32.7, 2, "72% C 2p, 23% H 1s"], [14.0, 27.6, 2, "48% Cl 3p, 24% C 2p"], [14.1, 30.6, 2, "53% C 2p, 30% H 1s"], [14.9, 30.2, 4, "48% C 2p, 20% H 1s"], [15.4, 29.2, 2, "56% C 2p"], [16.1, 25.8, 2, "45% Cl 3p, 22% C 2p"], [16.7, 29.8, 2, "48% C 2p, 23% N 2p"], [17.6, 32.3, 2, "41% C 2p"], [20.4, 38.0, 2, "25% H 1s, 24% C 2s"], [21.2, 36.3, 2, "35% C 2s, 30% H 1s"], [23.6, 39.9, 2, "43% C 2s, 26% H 1s"], [24.7, 36.6, 2, "55% C 2s, 23% H 1s"], [25.0, 16.6, 2, "73% Cl 3s, 20% B 2p"], [25.7, 17.6, 2, "70% Cl 3s"], [28.8, 46.3, 2, "42% N 2s, 22% C 2s"], [188.5, 296.3, 2, "99% B 1s", "DFT's"], [280.1, 435.5, 8, "99% C 1s", "DFT's"], [392.7, 601.3, 2, "100% N 1s", "DFT's"]], "BEB_cross_section_Å²": {"10 eV": 0.0399, "12 eV": 0.416, "15 eV": 2.54, "20 eV": 7.64, "30 eV": 15.0, "50 eV": 21.0, "70 eV": 22.2, "100 eV": 21.5, "200 eV": 16.9, "500 eV": 9.78, "1000 eV": 5.9}, "its_peak": {"eV": 72, "Å²": 22.2}, "BEB_rate_coefficient_for_Maxwellian_electrons_m³_per_s": {"kT = 2 eV": 3.8e-16, "kT = 3 eV": 3.6e-15, "kT = 5 eV": 2.6e-14, "kT = 10 eV": 1.5e-13}, "agreement": "Its first level, at 9.66 eV, is 4% above ωB97M-V's vertical ionisation energy. Its peak is 12% above that on Hartree–Fock's levels, and its rate at kT = 3 eV is 24% above theirs."}, "in_ωB97M-V": {"dipole_moment_D": 3.21, "mean_polarisability_Å³": 14.9}, "atoms_in_ωB97X-D3(BJ)_Å": "B 0.000 0.000 0.000; Cl 1.381 -0.071 1.109; Cl 0.310 0.653 -1.618; C -2.623 -1.646 -1.312; C -2.424 -0.363 -0.512; N -1.260 -0.435 0.379; C -1.537 -1.003 1.703; C -1.997 0.053 2.703; H -1.759 -1.824 -1.970; H -2.733 -2.518 -0.648; H -3.526 -1.578 -1.937; H -2.299 0.491 -1.192; H -3.311 -0.150 0.105; H -2.305 -1.784 1.584; H -0.632 -1.504 2.072; H -2.894 0.581 2.343; H -1.203 0.798 2.865; H -2.240 -0.409 3.673", "run_times": ["ωB97X-D3(BJ) relaxations of a neutral species, with its vibrations, and its single points in four functionals and with spin–orbit coupling, and its ions at that structure, its Hartree–Fock orbitals and its dipole in small fields, in PySCF (18 atoms): 616 s on 8 vCPUs (Intel Xeon).", "ωB97X-D3(BJ) single points of a neutral and its cation, with the neutral's Hartree–Fock orbitals and G0W0 levels, in PySCF (18 atoms): 147 s on 8 vCPUs (AMD EPYC)."]}